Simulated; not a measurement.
{"series": "Wet etching by water, with no further water molecules: Si(SiH₃)–SiH₃, with H or OH on the centre", "what_changes": "the number of OH groups on the centre", "about": "These values are gathered from the members' own records, and the series may have further members that aren't given here. A pair of members is compared in the methods that have both. The methods disagree on it if two put it in opposite orders, each by more than any stated margin, and it's otherwise too close to tell if one is within that margin. Signs are counted likewise. A percentage is null where the mean size is within the margin. Agreement between methods doesn't show that they're right.", "quantities": [{"quantity": "the free-energy barrier at 25 °C, in kJ/mol, as the largest rise from the separate reactants, their complex or an intermediate", "methods_and_checks": ["Each cluster is a free molecule, whose name gives the bond that breaks after a dash, or as atoms 1 and 2 of its SMILES, and one step's rate isn't a film's etch rate. The functionals' values are def2-TZVPD single points by PySCF 2.15.1, in SMD water unless another continuum is named, on B3LYP-D4's structures, which a learned potential proposed, and with B3LYP-D4's vibrations. Any CCSD(T) is Psi4 1.11's DLPNO, with MP2's correction to the basis limit and ωB97M-V's solvation. The separate reactants are the cluster alone, and the etchant with its waters, each at 1 mol/L but for water, which is pure. Every method's barrier is along the path whose top is the lowest found by ωB97M-V, though it may start from a minimum beside that path, and every method's highest free energy is on that same path, which needn't be the lowest by the other methods. These calculations missed their check against measurements. ωB97M-V's barriers are 13 kJ/mol (17%) off on average for molecules in water, and order 49 of 53 clearly different pairs rightly, but its differences are about as far off as the measured ones are large. Against films' etch rates it's 27 kJ/mol (30%) off for Si, Ge and their compounds, and 44 (54%) too low for metals' oxides. It orders only 24 of 35 clear pairs of films rightly, and wrongly makes nitride faster than silica in dilute HF, and Ge slower than Si in H₂O₂."], "members": [{"member": "SiH₂(SiH₃)–SiH₃", "note": "Direct.", "ωB97M-V": 176.2, "PBE0-D3(BJ)": 176.7, "r²SCAN-D4": 175.7, "LC-ωPBE-D3(BJ)": 193.2, "CCSD(T)": 189.3, "ωB97M-V in C-PCM": 179.3}, {"member": "Si(SiH₃)(OH)₂–SiH₃", "note": "Direct.", "ωB97M-V": 134.9, "PBE0-D3(BJ)": 137.6, "r²SCAN-D4": 135.0, "LC-ωPBE-D3(BJ)": 151.9, "CCSD(T)": 148.3, "ωB97M-V in C-PCM": 138.8}], "agreement": {"margin": 4.0, "all methods": {"on_each_member's_sign": {"agree": 2, "disagree": 0}, "on_each_pair's_order": {"agree": 1, "disagree": 0}}, "PBE0-D3(BJ) against ωB97M-V": {"on_each_member's_sign": {"agree": 2, "disagree": 0}, "on_each_pair's_order": {"agree": 1, "disagree": 0}, "mean_difference": 1.6, "mean_absolute_difference_as_percent_of_the_mean_size": 1.0, "mean_absolute_difference_in_changes_between_members_as_percent_of_their_mean_size": 5.3}, "r²SCAN-D4 against ωB97M-V": {"on_each_member's_sign": {"agree": 2, "disagree": 0}, "on_each_pair's_order": {"agree": 1, "disagree": 0}, "mean_difference": -0.2, "mean_absolute_difference_as_percent_of_the_mean_size": 0.2, "mean_absolute_difference_in_changes_between_members_as_percent_of_their_mean_size": 1.5}, "LC-ωPBE-D3(BJ) against ωB97M-V": {"on_each_member's_sign": {"agree": 2, "disagree": 0}, "on_each_pair's_order": {"agree": 1, "disagree": 0}, "mean_difference": 17.0, "mean_absolute_difference_as_percent_of_the_mean_size": 10.9, "mean_absolute_difference_in_changes_between_members_as_percent_of_their_mean_size": 0.0}, "CCSD(T) against ωB97M-V": {"on_each_member's_sign": {"agree": 2, "disagree": 0}, "on_each_pair's_order": {"agree": 1, "disagree": 0}, "mean_difference": 13.3, "mean_absolute_difference_as_percent_of_the_mean_size": 8.5, "mean_absolute_difference_in_changes_between_members_as_percent_of_their_mean_size": 0.7}, "ωB97M-V in C-PCM against ωB97M-V": {"on_each_member's_sign": {"agree": 2, "disagree": 0}, "on_each_pair's_order": {"agree": 1, "disagree": 0}, "mean_difference": 3.5, "mean_absolute_difference_as_percent_of_the_mean_size": 2.3, "mean_absolute_difference_in_changes_between_members_as_percent_of_their_mean_size": 1.9}}}, {"quantity": "the path's highest free energy above the separate reactants at 25 °C, in kJ/mol", "methods_and_checks": ["Each cluster is a free molecule, whose name gives the bond that breaks after a dash, or as atoms 1 and 2 of its SMILES, and one step's rate isn't a film's etch rate. The functionals' values are def2-TZVPD single points by PySCF 2.15.1, in SMD water unless another continuum is named, on B3LYP-D4's structures, which a learned potential proposed, and with B3LYP-D4's vibrations. Any CCSD(T) is Psi4 1.11's DLPNO, with MP2's correction to the basis limit and ωB97M-V's solvation. The separate reactants are the cluster alone, and the etchant with its waters, each at 1 mol/L but for water, which is pure. Every method's barrier is along the path whose top is the lowest found by ωB97M-V, though it may start from a minimum beside that path, and every method's highest free energy is on that same path, which needn't be the lowest by the other methods. These calculations missed their check against measurements. ωB97M-V's barriers are 13 kJ/mol (17%) off on average for molecules in water, and order 49 of 53 clearly different pairs rightly, but its differences are about as far off as the measured ones are large. Against films' etch rates it's 27 kJ/mol (30%) off for Si, Ge and their compounds, and 44 (54%) too low for metals' oxides. It orders only 24 of 35 clear pairs of films rightly, and wrongly makes nitride faster than silica in dilute HF, and Ge slower than Si in H₂O₂."], "members": [{"member": "SiH₂(SiH₃)–SiH₃", "ωB97M-V": 176.2, "PBE0-D3(BJ)": 176.7, "r²SCAN-D4": 175.7, "LC-ωPBE-D3(BJ)": 193.2, "CCSD(T)": 189.3, "ωB97M-V in C-PCM": 179.3}, {"member": "Si(SiH₃)(OH)₂–SiH₃", "ωB97M-V": 134.9, "PBE0-D3(BJ)": 137.6, "r²SCAN-D4": 135.0, "LC-ωPBE-D3(BJ)": 151.9, "CCSD(T)": 148.3, "ωB97M-V in C-PCM": 138.8}], "agreement": {"margin": 4.0, "all methods": {"on_each_member's_sign": {"agree": 2, "disagree": 0}, "on_each_pair's_order": {"agree": 1, "disagree": 0}}, "PBE0-D3(BJ) against ωB97M-V": {"on_each_member's_sign": {"agree": 2, "disagree": 0}, "on_each_pair's_order": {"agree": 1, "disagree": 0}, "mean_difference": 1.6, "mean_absolute_difference_as_percent_of_the_mean_size": 1.0, "mean_absolute_difference_in_changes_between_members_as_percent_of_their_mean_size": 5.3}, "r²SCAN-D4 against ωB97M-V": {"on_each_member's_sign": {"agree": 2, "disagree": 0}, "on_each_pair's_order": {"agree": 1, "disagree": 0}, "mean_difference": -0.2, "mean_absolute_difference_as_percent_of_the_mean_size": 0.2, "mean_absolute_difference_in_changes_between_members_as_percent_of_their_mean_size": 1.5}, "LC-ωPBE-D3(BJ) against ωB97M-V": {"on_each_member's_sign": {"agree": 2, "disagree": 0}, "on_each_pair's_order": {"agree": 1, "disagree": 0}, "mean_difference": 17.0, "mean_absolute_difference_as_percent_of_the_mean_size": 10.9, "mean_absolute_difference_in_changes_between_members_as_percent_of_their_mean_size": 0.0}, "CCSD(T) against ωB97M-V": {"on_each_member's_sign": {"agree": 2, "disagree": 0}, "on_each_pair's_order": {"agree": 1, "disagree": 0}, "mean_difference": 13.3, "mean_absolute_difference_as_percent_of_the_mean_size": 8.5, "mean_absolute_difference_in_changes_between_members_as_percent_of_their_mean_size": 0.7}, "ωB97M-V in C-PCM against ωB97M-V": {"on_each_member's_sign": {"agree": 2, "disagree": 0}, "on_each_pair's_order": {"agree": 1, "disagree": 0}, "mean_difference": 3.5, "mean_absolute_difference_as_percent_of_the_mean_size": 2.3, "mean_absolute_difference_in_changes_between_members_as_percent_of_their_mean_size": 1.9}}}, {"quantity": "the free energy of the whole reaction with the neutral reagent, between separate molecules with no explicit water at 25 °C, in kJ/mol", "methods_and_checks": ["Each cluster is a free molecule, whose name gives the bond that breaks after a dash, or as atoms 1 and 2 of its SMILES, and one step's rate isn't a film's etch rate. The functionals' values are def2-TZVPD single points by PySCF 2.15.1, in SMD water unless another continuum is named, on B3LYP-D4's structures, which a learned potential proposed, and with B3LYP-D4's vibrations. Any CCSD(T) is Psi4 1.11's DLPNO, with MP2's correction to the basis limit and ωB97M-V's solvation. The separate reactants are the cluster alone, and the etchant with its waters, each at 1 mol/L but for water, which is pure.", "Against eight measured equilibria, ωB97M-V's net reactions are 28 kJ/mol (109%) too favourable for the four in which HF replaces a borate's OH, and 6 (47%) off on average for the rest."], "members": [{"member": "SiH₂(SiH₃)–SiH₃", "ωB97M-V": -72.9, "PBE0-D3(BJ)": -51.1, "r²SCAN-D4": -63.9, "LC-ωPBE-D3(BJ)": -58.8, "CCSD(T)": -66.5, "ωB97M-V in C-PCM": -77.0}, {"member": "Si(SiH₃)(OH)₂–SiH₃", "ωB97M-V": -127.6, "PBE0-D3(BJ)": -106.6, "r²SCAN-D4": -122.2, "LC-ωPBE-D3(BJ)": -113.1, "CCSD(T)": -122.5, "ωB97M-V in C-PCM": -131.7}], "agreement": {"margin": 4.0, "all methods": {"on_each_member's_sign": {"agree": 2, "disagree": 0}, "on_each_pair's_order": {"agree": 1, "disagree": 0}}, "PBE0-D3(BJ) against ωB97M-V": {"on_each_member's_sign": {"agree": 2, "disagree": 0}, "on_each_pair's_order": {"agree": 1, "disagree": 0}, "mean_difference": 21.4, "mean_absolute_difference_as_percent_of_the_mean_size": 21.3, "mean_absolute_difference_in_changes_between_members_as_percent_of_their_mean_size": 1.5}, "r²SCAN-D4 against ωB97M-V": {"on_each_member's_sign": {"agree": 2, "disagree": 0}, "on_each_pair's_order": {"agree": 1, "disagree": 0}, "mean_difference": 7.2, "mean_absolute_difference_as_percent_of_the_mean_size": 7.2, "mean_absolute_difference_in_changes_between_members_as_percent_of_their_mean_size": 6.6}, "LC-ωPBE-D3(BJ) against ωB97M-V": {"on_each_member's_sign": {"agree": 2, "disagree": 0}, "on_each_pair's_order": {"agree": 1, "disagree": 0}, "mean_difference": 14.3, "mean_absolute_difference_as_percent_of_the_mean_size": 14.3, "mean_absolute_difference_in_changes_between_members_as_percent_of_their_mean_size": 0.7}, "CCSD(T) against ωB97M-V": {"on_each_member's_sign": {"agree": 2, "disagree": 0}, "on_each_pair's_order": {"agree": 1, "disagree": 0}, "mean_difference": 5.75, "mean_absolute_difference_as_percent_of_the_mean_size": 5.7, "mean_absolute_difference_in_changes_between_members_as_percent_of_their_mean_size": 2.4}, "ωB97M-V in C-PCM against ωB97M-V": {"on_each_member's_sign": {"agree": 2, "disagree": 0}, "on_each_pair's_order": {"agree": 1, "disagree": 0}, "mean_difference": -4.1, "mean_absolute_difference_as_percent_of_the_mean_size": 4.1, "mean_absolute_difference_in_changes_between_members_as_percent_of_their_mean_size": 0.0}}}]}